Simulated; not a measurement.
{"formula": "Fe2VGa", "space_group": "Fm-3m", "property": "surface energy and work function", "of": {"face": "(1 1 1)", "terminations": ["half a plane of Fe, with V at 0.84 Å beneath it as cut", "half a plane of Fe, with Ga at 0.84 Å beneath it as cut"]}, "method": {"name": "r²SCAN on a slab", "program": "dft", "known_error": "In our r²SCAN tests on four faces of Fe and Ni, work functions were 0.25 to 1.0 eV too low, and Fe's mean surface energy matched measurement; other magnets' are untested."}, "notes": ["The slab was started in the crystal's magnetic order, and no other was tried at the face.", "The surface stress is rough: in our test on one face of a metal, it went from 0.8 to 1.9 N/m with the mesh and the thickness.", "The moments are sizes, for each element's outermost atoms, however deep those lie. Each is within a sphere whose radius is about 0.4 of its atom's shortest bond, so a change in that bond at the face changes the value by that alone.", "The cut leaves half of one plane on each side, and a face that ends in a whole plane can have very different values.", "The slab's two sides differ, so its energy and stress are their means, and any pair of numbers is in the order of the terminations.", "The slab is bare and stoichiometric. A learned potential (PET-OMat) chose its cut and starting positions, from which r²SCAN relaxed it, with its middle held. A reconstruction may have been missed, and no other thickness was tried.", "The remaining notes are on the crystal's structure and ground state.", "r²SCAN puts the magnetic metals Cr, Fe and Co too low in energy beside many of their compounds, so one that has been made can seem unstable, most of all where that element is among its competing phases.", "r²SCAN can give a metal moments that are too large, or that the real one lacks, and can choose the wrong order."], "caution": "The crystal's structure or ground state is in some doubt; see the notes after the results.", "structure": {"cell": {"a": 5.794}, "sites": [["Fe", "8c", 0.25, 0.25, 0.25], ["V", "4a", 0, 0, 0], ["Ga", "4b", 0.5, 0.5, 0.5]], "relaxed_in": "r²SCAN", "starting_structure": "a calculated one from the Materials Project", "slab": {"atoms": 32, "thickness_A": 13.4, "surface_cell": {"a": 4.11, "b": 7.07, "gamma": 90.0}}}, "values": {"mean_surface_energy_J_per_m2": 2.47, "work_function_eV": [3.84, 4.25], "mean_tensile_surface_stress_averaged_over_directions_N_per_m": 1.0, "outer_atoms_move_out_from_slab_middle_A": [{"Fe": -0.04}, {"Fe": -0.29}], "moment_within_spheres_of_topmost_atoms_μB": [{"Fe": 3.05}, {"Fe": 2.79}], "their_moment_within_spheres_in_the_crystal_μB": [{"Fe": 2.19}, {"Fe": 2.19}]}, "ground_state": {"method": "r²SCAN", "program": "dft", "energy_above_hull_meV_per_atom": 18, "magnetic_order": "antiferromagnetic"}, "notes_on_the_results": {"notes": ["The cut breaks 20.6 Fe–Fe (2.87 to 2.91 Å), 20.6 Fe–Ga (2.51 Å), 20.6 Fe–V (2.51 Å) and 20.6 V–Ga (2.87 to 2.91 Å) bonds per nm², for the two new faces together.", "Another cut of this face gives 2.39 J/m², as the mean of its two sides.", "The remaining notes are on the crystal's structure and ground state.", "In its magnetic order, a distortion strains the crystal by up to 0.8%, which is averaged out in the structure that is given."]}, "run_times": {"this_property": ["The learned potential PET-OMat, first guess at the structure, which DFT may not use (8 atoms): 7 s on 4 vCPUs (AMD EPYC).", "The learned potential PET-OMat, screening and relaxations of candidate slabs, 3 runs (at most 96 atoms): from 29 s (1 face) to 2.3 min (7 faces) on 16 vCPUs, summing to 3.5 min.", "r²SCAN relaxation in a fixed cell, 5 runs (spin-polarised, cell with vacuum): from 42 s (16 atoms, 81 k-points, 5 steps) to 3.3 min (32 atoms, 54 k-points, 6 steps) on 16 vCPUs (AMD EPYC), summing to 10 min.", "r²SCAN single point, 9 runs (spin-polarised): from 23 s (8 atoms, 2,240 k-points) to 3.6 min (32 atoms, 112 k-points, cell with vacuum) on 16 vCPUs, summing to 12 min.", "Together these used 6.8 vCPU-hours.", "These runs were for 5 cuts of its faces together."]}}